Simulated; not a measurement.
{"formula": "ZnSeO4·H2O", "space_group": "C2/c", "property": "surface energy and band edges", "of": {"face": "(0 1 0)", "termination": "half a plane of Zn, with 2 O at 0.41 Å beneath it as cut"}, "method": {"name": "r²SCAN on a slab, with HSE06 for the band edges that are marked so", "program": "dft", "known_error": "In our tests on ten faces, ionisation energies were on average 0.4 eV off in HSE06 and 0.8 in r²SCAN, and up to 1.1 and 1.7 too low (MgO), and seven faces' affinities 0.3 and 0.4 eV off on average, and up to 0.9 and 1.2; the surface energy is untested."}, "notes": ["The cut leaves half of one plane on each side, and a face that ends in a whole plane can have very different values.", "The cut breaks 12.5 Zn–O (2.04 to 2.20 Å) bonds per nm², for the two new faces together.", "The slab is bare and stoichiometric. A learned potential (PET-OMat) chose its cut and starting positions, from which r²SCAN relaxed it, with its middle held. A reconstruction may have been missed.", "The remaining notes are on the crystal's structure and ground state.", "The gap in r²SCAN is typically 20 to 30% too narrow, by our tests."], "caution": "Some of these results are doubtful; see the notes after them.", "values": {"surface_energy_J_per_m2": 0.53, "ionisation_energy_eV": 8.49, "electron_affinity_eV": 4.81, "ionisation_energy_hse06_eV": 9.51, "electron_affinity_hse06_eV": 4.4, "gap_at_face_eV": 3.68, "tensile_surface_stress_averaged_over_directions_N_per_m": -1.0, "outer_atoms_move_out_from_slab_middle_A": {"Zn": -1.43}}, "structure": {"cell": {"a": 6.997, "b": 8.063, "c": 7.62, "beta": 116.27}, "sites": [["Zn", "4c", 0.25, 0.25, 0], ["H", "8f", 0.081, 0.0485, 0.7025], ["Se", "4e", 0, 0.4149, 0.25], ["O", "4e", 0, 0.8788, 0.25], ["O", "8f", 0.0124, 0.3002, 0.078], ["O", "8f", 0.2158, 0.467, 0.8456]], "relaxed_in": "r²SCAN", "starting_structure": "a calculated one from the Materials Project", "slab": {"atoms": 90, "thickness_A": 20.2, "surface_cell": {"a": 7.0, "b": 7.62, "gamma": 116.3}}}, "ground_state": {"method": "r²SCAN", "program": "dft", "energy_above_hull_meV_per_atom": 0, "magnetic_order": "none"}, "notes_on_the_results": {"notes": ["Relaxing moves Zn atoms by up to 1.6 Å, so the values are of a face that has rearranged, and may no longer end as it was cut.", "Another cut of this face gives 0.51 J/m²."]}, "run_times": {"this_property": ["The learned potential PET-OMat, first guess at the structure, which DFT may not use (18 atoms): 11 s on 4 vCPUs (AMD EPYC).", "The learned potential PET-OMat, screening and relaxations of candidate slabs, 3 runs (at most 128 atoms): from 3.8 min (1 face) to 17 min (12 faces) on 16 vCPUs (AMD EPYC), summing to 25 min.", "r²SCAN relaxation in a fixed cell, 10 runs (cell with vacuum): from 17 s (54 atoms, 9 k-points, 5 steps) to 1.8 min (108 atoms, 6 k-points, 14 steps) on 16 vCPUs (AMD EPYC), summing to 7.0 min.", "r²SCAN single point, 13 runs (cell with vacuum): from 11 s (54 atoms, 6 k-points) to 33 s (90 atoms, 8 k-points) on 16 vCPUs, summing to 4.0 min.", "r²SCAN single point, 5 runs: from 10 s (18 atoms, 54 k-points) to 24 s (54 atoms, 4 k-points, cell with vacuum) on 4 vCPUs (AMD EPYC), summing to 82 s.", "r²SCAN single point with band energies, 5 runs (cell with vacuum): from 43 s (90 atoms, 9 k-points, bands at 20 k-points) to 61 s (108 atoms, 6 k-points, bands at 17 k-points) on 16 vCPUs (AMD EPYC), summing to 4.6 min.", "r²SCAN single point with band energies, 2 runs (18 atoms, bands at 1 k-point): 6 s (30 k-points) and 8 s (45 k-points) on 4 vCPUs.", "HSE06 single point, 6 runs: from 12 s (18 atoms, 30 k-points) to 90 s (72 atoms, 4 k-points, cell with vacuum) on 16 vCPUs (AMD EPYC), summing to 5.8 min.", "Together these used 12 vCPU-hours.", "These runs were for 5 cuts of its faces together."]}}